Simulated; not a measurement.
{"formula": "TiNi4Ga3", "space_group": "P4/mmm", "property": "plasma frequency and Fermi velocity", "method": {"name": "r²SCAN", "program": "The DFT code and BoltzTraP2 26.3.1", "known_error": "In our tests on 28 metals, its plasma frequencies missed the measured ones by 13% in the median and were mostly too high, most of all in the magnets Fe and FeSn, at 1.7 and 2.6 times the measured."}, "notes": ["BoltzTraP2 interpolated the bands from 468 irreducible k-points. The sums over the Fermi surface are at 300 K, without spin–orbit coupling. The plasma frequency is Drude's, unscreened. All electrons are taken to have one mean free path λ, which isn't calculated. Correlations that make electrons heavier are left out."], "values": {"plasma_frequency_eV": 4.69, "rms_fermi_velocity_1e5_m_per_s": 4.36, "resistivity_times_mean_free_path_1e-16_ohm_m2": 9.93, "lowest_plasma_frequency_eV": 4.52, "highest_plasma_frequency_eV": 4.78, "resistivity_times_mean_free_path_along_best_axis_1e-16_ohm_m2": 9.87, "resistivity_times_mean_free_path_along_worst_axis_1e-16_ohm_m2": 10.1}, "structure": {"cell": {"a": 4.112, "c": 5.777}, "sites": [["Ti", "1a", 0, 0, 0], ["Ni", "4i", 0, 0.5, 0.2527], ["Ga", "1b", 0, 0, 0.5], ["Ga", "1c", 0.5, 0.5, 0], ["Ga", "1d", 0.5, 0.5, 0.5]], "relaxed_in": "r²SCAN", "starting_structure": "a calculated one from the Alexandria database"}, "ground_state": {"method": "r²SCAN", "program": "dft", "energy_above_hull_meV_per_atom": 35, "magnetic_order": "none"}, "notes_on_the_results": {"notes": ["The plasma frequency is 4.78 eV in the ab plane and 4.52 along c, with a root mean square of 4.69. On their own k-mesh, these sums have 0.54 states per eV and atom at the Fermi level.", "The resistivity times λ is 9.87 × 10⁻¹⁶ Ω m² in the ab plane and 10.1 along c, with a harmonic mean of 9.93."]}, "run_times": {"this_property": ["r²SCAN single point with band energies, 2 runs (8 atoms, 490 k-points): 13 s (bands at 84 k-points) and 14 s (bands at 205 k-points) on 4 vCPUs (AMD EPYC).", "r²SCAN single point with band energies, 3 runs (8 atoms, 490 k-points): from 8 s (bands at 468 k-points) to 12 s (bands at 320 k-points) on 16 vCPUs (AMD EPYC), summing to 32 s.", "BoltzTraP2, band interpolation and Boltzmann transport, 3 runs (8 atoms, 6 bands): from 3 s (84 irreducible k-points) to 6 s (468 irreducible k-points) on 4 vCPUs, summing to 14 s.", "Together these used 11 vCPU-minutes."]}}